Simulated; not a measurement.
{"formula": "Sr5Ir3O12", "space_group": "P-62m", "property": "shifts of the vibrations at Γ with pressure", "method": {"name": "harmonic modes at Γ, from force constants by displacements in r²SCAN, in cells with 2% less and more volume, with the shape and atoms relaxed, in the same magnetic order", "program": "The DFT code, with our own scripts for the modes and their slopes", "known_error": "In our only test on a metal, Sb, the slope was nearly twice the measured one, while in 14 insulators without moments, half of 62 measured slopes, all under 10 cm⁻¹ per GPa, were met within 0.4."}, "notes": ["A Grüneisen parameter is −d ln ν/d ln V, and a slope is that times the frequency over the bulk modulus, both at zero pressure and 0 K.", "In our tests, two codes' Grüneisen parameters differed by up to 0.15 for lines above 170 cm⁻¹, and mostly by up to 0.4 for those from 90 to 150, and none under 90 was compared. For a line near 90 cm⁻¹ that pressure softens fast, they were −5.9 and −4.4.", "In our tests on 20 non-magnetic metals in r²SCAN, 1.5 times the k-points along each axis changed the highest line's Grüneisen parameter by 3% or less in 18, and by 10 and 14% in the other two.", "The magnetic order lowers the symmetry, and so splits some lines. Their means are given.", "The k-points can move a metal's low modes far: in our tests a denser mesh raised one by half in one metal, and made a large imaginary one real in another.", "The values leave out spin–orbit coupling.", "The remaining notes are on the crystal's structure and ground state.", "Without a U, r²SCAN can turn an insulating oxide or halide with moments into a metal.", "The magnetic orders were compared without spin–orbit coupling, which is strong on Ir, and can change which is lowest.", "r²SCAN can give a metal moments that are too large, or that the real one lacks, and can choose the wrong order."], "caution": "Some of these results are doubtful; see the notes after them.", "values": {"highest_mode_slope_cm-1_per_GPa": 3.6, "highest_mode_gruneisen_parameter": 0.67, "least_gruneisen_parameter_of_modes_from_50_cm-1": 0.4, "modes": [{"frequency_cm-1": 71, "symmetry": "E″", "allowed_in": "Raman", "gruneisen_parameter": 1.0, "slope_cm-1_per_GPa": 0.6, "kinetic_energy_and_motion": "Ir 78%"}, {"frequency_cm-1": 80, "symmetry": "E′", "allowed_in": "Raman and infrared", "gruneisen_parameter": 2.0, "slope_cm-1_per_GPa": 1.3, "kinetic_energy_and_motion": "Sr 62%, Ir 28%"}, {"frequency_cm-1": 81, "symmetry": "A2′", "allowed_in": "neither Raman nor infrared", "gruneisen_parameter": 0.6, "slope_cm-1_per_GPa": 0.4, "kinetic_energy_and_motion": "Ir 64%, Sr 18%, O 18%"}, {"frequency_cm-1": 100, "symmetry": "A1′", "allowed_in": "Raman", "gruneisen_parameter": 0.4, "slope_cm-1_per_GPa": 0.3, "kinetic_energy_and_motion": "Ir 80%"}, {"frequency_cm-1": 103, "symmetry": "E″", "allowed_in": "Raman", "gruneisen_parameter": 1.3, "slope_cm-1_per_GPa": 1.1, "kinetic_energy_and_motion": "Sr 87%"}, {"frequency_cm-1": 112, "symmetry": "A2″", "allowed_in": "infrared", "gruneisen_parameter": 1.0, "slope_cm-1_per_GPa": 0.9, "kinetic_energy_and_motion": "Sr 64%, Ir 33%"}, {"frequency_cm-1": 115, "symmetry": "E′", "allowed_in": "Raman and infrared", "gruneisen_parameter": 1.6, "slope_cm-1_per_GPa": 1.6, "kinetic_energy_and_motion": "Ir 53%, Sr 25%, O 22%"}, {"frequency_cm-1": 117, "symmetry": "A1″", "allowed_in": "neither Raman nor infrared", "gruneisen_parameter": 2.1, "slope_cm-1_per_GPa": 2.0, "kinetic_energy_and_motion": "Sr 96%"}, {"frequency_cm-1": 126, "symmetry": "A2″", "allowed_in": "infrared", "gruneisen_parameter": 2.4, "slope_cm-1_per_GPa": 2.4, "kinetic_energy_and_motion": "Sr 92%"}, {"frequency_cm-1": 143, "symmetry": "E′", "allowed_in": "Raman and infrared", "gruneisen_parameter": 2.0, "slope_cm-1_per_GPa": 2.3, "kinetic_energy_and_motion": "Sr 73%, Ir 20%"}, {"frequency_cm-1": 155, "symmetry": "A1′", "allowed_in": "Raman", "gruneisen_parameter": 2.7, "slope_cm-1_per_GPa": 3.4, "kinetic_energy_and_motion": "Sr 90%"}, {"frequency_cm-1": 159, "symmetry": "E′", "allowed_in": "Raman and infrared", "gruneisen_parameter": 1.9, "slope_cm-1_per_GPa": 2.4, "kinetic_energy_and_motion": "Sr 91%"}, {"frequency_cm-1": 181, "symmetry": "A2′", "allowed_in": "neither Raman nor infrared", "gruneisen_parameter": 2.06, "slope_cm-1_per_GPa": 3.0, "kinetic_energy_and_motion": "Sr 78%"}, {"frequency_cm-1": 188, "symmetry": "E′", "allowed_in": "Raman and infrared", "gruneisen_parameter": 2.23, "slope_cm-1_per_GPa": 3.4, "kinetic_energy_and_motion": "Sr 93%"}, {"frequency_cm-1": 261, "symmetry": "A2′", "allowed_in": "neither Raman nor infrared", "gruneisen_parameter": 1.81, "slope_cm-1_per_GPa": 3.9, "kinetic_energy_and_motion": "O 93%"}, {"frequency_cm-1": 270, "symmetry": "E′", "allowed_in": "Raman and infrared", "gruneisen_parameter": 1.85, "slope_cm-1_per_GPa": 4.1, "kinetic_energy_and_motion": "O 82%"}, {"frequency_cm-1": 338, "symmetry": "A2″", "allowed_in": "infrared", "gruneisen_parameter": 1.87, "slope_cm-1_per_GPa": 5.2, "kinetic_energy_and_motion": "O 86%"}, {"frequency_cm-1": 341, "symmetry": "E″", "allowed_in": "Raman", "gruneisen_parameter": 1.71, "slope_cm-1_per_GPa": 4.8, "kinetic_energy_and_motion": "O 93%"}, {"frequency_cm-1": 347, "symmetry": "E″", "allowed_in": "Raman", "gruneisen_parameter": 1.46, "slope_cm-1_per_GPa": 4.1, "kinetic_energy_and_motion": "O 97%"}, {"frequency_cm-1": 352, "symmetry": "A1″", "allowed_in": "neither Raman nor infrared", "gruneisen_parameter": 1.49, "slope_cm-1_per_GPa": 4.3, "kinetic_energy_and_motion": "O 96%"}, {"frequency_cm-1": 366, "symmetry": "E′", "allowed_in": "Raman and infrared", "gruneisen_parameter": 1.29, "slope_cm-1_per_GPa": 3.9, "kinetic_energy_and_motion": "O 93%"}, {"frequency_cm-1": 380, "symmetry": "E′", "allowed_in": "Raman and infrared", "gruneisen_parameter": 1.55, "slope_cm-1_per_GPa": 4.8, "kinetic_energy_and_motion": "O 93%"}, {"frequency_cm-1": 384, "symmetry": "A2′", "allowed_in": "neither Raman nor infrared", "gruneisen_parameter": 1.16, "slope_cm-1_per_GPa": 3.6, "kinetic_energy_and_motion": "O 98%"}, {"frequency_cm-1": 435, "symmetry": "E″", "allowed_in": "Raman", "gruneisen_parameter": 1.24, "slope_cm-1_per_GPa": 4.4, "kinetic_energy_and_motion": "O 95%; stretches Ir–O"}, {"frequency_cm-1": 437, "symmetry": "A1′", "allowed_in": "Raman", "gruneisen_parameter": 1.24, "slope_cm-1_per_GPa": 4.4, "kinetic_energy_and_motion": "O 99%"}, {"frequency_cm-1": 437, "symmetry": "A2′", "allowed_in": "neither Raman nor infrared", "gruneisen_parameter": 1.41, "slope_cm-1_per_GPa": 5.0, "kinetic_energy_and_motion": "O 94%"}, {"frequency_cm-1": 438, "symmetry": "A2″", "allowed_in": "infrared", "gruneisen_parameter": 1.25, "slope_cm-1_per_GPa": 4.5, "kinetic_energy_and_motion": "O 94%; stretches Ir–O"}, {"frequency_cm-1": 459, "symmetry": "E′", "allowed_in": "Raman and infrared", "gruneisen_parameter": 1.34, "slope_cm-1_per_GPa": 5.0, "kinetic_energy_and_motion": "O 97%"}, {"frequency_cm-1": 475, "symmetry": "E″", "allowed_in": "Raman", "gruneisen_parameter": 1.27, "slope_cm-1_per_GPa": 4.9, "kinetic_energy_and_motion": "O 100%; stretches Ir–O"}, {"frequency_cm-1": 477, "symmetry": "A2″", "allowed_in": "infrared", "gruneisen_parameter": 1.27, "slope_cm-1_per_GPa": 5.0, "kinetic_energy_and_motion": "O 100%; stretches Ir–O"}, {"frequency_cm-1": 501, "symmetry": "E′", "allowed_in": "Raman and infrared", "gruneisen_parameter": 0.72, "slope_cm-1_per_GPa": 3.0, "kinetic_energy_and_motion": "O 95%; stretches Ir–O"}, {"frequency_cm-1": 532, "symmetry": "E′", "allowed_in": "Raman and infrared", "gruneisen_parameter": 0.75, "slope_cm-1_per_GPa": 3.3, "kinetic_energy_and_motion": "O 93%; stretches Ir–O"}, {"frequency_cm-1": 543, "symmetry": "A1′", "allowed_in": "Raman", "gruneisen_parameter": 0.51, "slope_cm-1_per_GPa": 2.3, "kinetic_energy_and_motion": "O 94%; stretches Ir–O"}, {"frequency_cm-1": 550, "symmetry": "A1′", "allowed_in": "Raman", "gruneisen_parameter": 0.94, "slope_cm-1_per_GPa": 4.2, "kinetic_energy_and_motion": "O 94%; stretches Ir–O"}, {"frequency_cm-1": 553, "symmetry": "E′", "allowed_in": "Raman and infrared", "gruneisen_parameter": 0.79, "slope_cm-1_per_GPa": 3.5, "kinetic_energy_and_motion": "O 96%; stretches Ir–O"}, {"frequency_cm-1": 609, "symmetry": "E′", "allowed_in": "Raman and infrared", "gruneisen_parameter": 0.78, "slope_cm-1_per_GPa": 3.9, "kinetic_energy_and_motion": "O 90%; stretches Ir–O"}, {"frequency_cm-1": 617, "symmetry": "A2′", "allowed_in": "neither Raman nor infrared", "gruneisen_parameter": 0.75, "slope_cm-1_per_GPa": 3.8, "kinetic_energy_and_motion": "O 88%; stretches Ir–O"}, {"frequency_cm-1": 652, "symmetry": "A1′", "allowed_in": "Raman", "gruneisen_parameter": 0.67, "slope_cm-1_per_GPa": 3.6, "kinetic_energy_and_motion": "O 100%; stretches Ir–O"}], "bulk_modulus_GPa": 123, "percent_change_of_axes_for_1_percent_of_volume": {"a": 0.37, "c": 0.25}}, "structure": {"cell": {"a": 9.874, "c": 3.279}, "sites": [["Sr", "2c", "1/3", "2/3", 0], ["Sr", "3f", 0.2805, 0, 0], ["Ir", "3g", 0.6647, 0, 0.5], ["O", "3f", 0.5409, 0, 0], ["O", "3f", 0.7905, 0, 0], ["O", "6k", 0.214, 0.4416, 0.5]], "relaxed_in": "r²SCAN", "starting_structure": "a guess, made by putting other elements into another crystal's structure, and relaxing or resizing it with learned potentials"}, "ground_state": {"method": "r²SCAN", "program": "dft", "energy_above_hull_meV_per_atom": 0, "magnetic_order": "ferrimagnetic", "kind_of_order_is_decided_in_this_method": false}, "notes_on_the_results": {"notes": ["If it's really a metal, free electrons largely hide the infrared lines.", "A separate calculation of its harmonic spectrum, by frozen waves, found no imaginary mode at its own wavevectors.", "The remaining notes are on the crystal's structure and ground state.", "The magnetic order is undecided, since the lowest states are too close to rank with confidence.", "Spin–orbit coupling takes the ground state's density of states at the Fermi level from 0.19 to 0.24 per eV per atom."]}, "run_times": {"this_property": ["r²SCAN relaxation in a fixed cell, 6 runs (20 atoms, 375 k-points, spin-polarised): from 74 s (2 steps) to 2.3 min (5 steps) on 16 vCPUs (AMD EPYC), summing to 11 min.", "r²SCAN finite-difference Γ-point phonons with their ground state, 3 runs (20 atoms, 300 k-points, spin-polarised): 75 min to 1.7 h each on 16 vCPUs (Intel Xeon), summing to 4.6 h.", "Together these used 76 vCPU-hours."]}}